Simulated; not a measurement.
{"formula": "YRuIn3", "space_group": "Pm-3m", "property": "relaxed structure and formation energy", "method": {"name": "r²SCAN", "program": "dft", "known_error": "On alloys and other crystals with few anions or none in our tests, it missed measured formation enthalpies by 0.05 eV per atom and volumes by 1.5% on average. Its competing phases and elements may have used any of our builds. Put on one zero, their energies agreed within 0.13 meV per atom in nine of ten, but about one magnetic run in fifty ended in another state."}, "notes": ["A learned potential took the relaxation's first steps, and DFT finished it. No distortion of lower symmetry was looked for, except any that an order of spins or orbitals brings, so the crystal may be unstable against one.", "The hull is built from a list of measured and predicted phases of these elements, in the same method. Most of those were relaxed by a learned potential and then loosely by DFT, which in a few left the potential's cell as it was.", "In our tests the cohesive energies of 22 transition metals missed by 0.4 eV per atom on average, and a compound carries its elements' errors in proportion.", "The states at the Fermi level are averaged over about 0.1 eV.", "A label such as In1 counts that element's sites, in the structure's order.", "The formation energy is relative to hcp Y (ferromagnetic in r²SCAN, unlike the real metal; the moments lower that metal by about 40 meV per Y atom), hcp Ru and tetragonal In.", "Our list of phases has no other structure of this formula, so none was compared."], "values": {"formation_energy_eV_per_atom": -0.42, "energy_above_hull_meV_per_atom": 11, "cohesive_energy_eV_per_atom": 3.94, "band_gap_eV": 0.0, "states_at_fermi_level_per_eV_per_atom": 0.3, "unenhanced_sommerfeld_coefficient_mJ_per_K2_per_mol_of_atoms": 0.7, "density_g_per_cm3": 8.35, "volume_Å3_per_atom": 21.26, "magnetic_order": "none", "dimensions_of_bonding": 3, "is_polar": false, "nearest_neighbours_Å": {"Ru–In": 2.85, "In–In": 2.98, "Y–In": 3.11}, "neighbours": {"Y": "10 In (8 at 3.11 and 2 at 3.42 Å) and 4 Ru at 3.42 Å", "Ru": "8 In at 2.85 Å and 4 Y at 3.42 Å [cuboctahedron]", "In1": "8 In at 3.34 Å and 6 Y at 3.42 Å", "In2": "3 Ru at 2.85 Å, 4 In (3 at 2.98 and 1 at 3.34 Å) and 3 Y at 3.11 Å"}, "lowest_mixture_of_other_formulas": [{"formula": "Y2RuIn8", "space_group": "P4/mmm", "share_of_atoms": 0.629, "formation_energy_eV_per_atom": -0.451, "structure_is_from": "Alexandria"}, {"formula": "Y3RuIn5", "space_group": "P-62m", "share_of_atoms": 0.257, "formation_energy_eV_per_atom": -0.573, "structure_is_by_analogy": true}, {"formula": "Ru", "share_of_atoms": 0.114}], "energy_above_that_mixture_meV_per_atom": 11}, "structure": {"cell": {"a": 6.833}, "sites": [["Y", "3c", 0, 0.5, 0.5], ["Ru", "3d", 0.5, 0, 0], ["In", "1b", 0.5, 0.5, 0.5], ["In", "8g", 0.2179, 0.2179, 0.2179]], "relaxed_in": "r²SCAN", "before_relaxation": {"source": "a guess, made by putting other elements into another crystal's structure, and relaxing or resizing it with learned potentials", "space_group": "Pm-3m", "cell": {"a": 6.835}, "sites": [["Y", "3c", 0, 0.5, 0.5], ["Ru", "3d", 0.5, 0, 0], ["In", "1b", 0.5, 0.5, 0.5], ["In", "8g", 0.2178, 0.2178, 0.2178]]}}, "notes_on_the_results": {"notes": ["The relaxed crystal is itself among the listed phases, one built by analogy with a form of YRuGa₃.", "No lower state came from starting with parallel or opposed spins. The first, coarse run had moments, which died in the relaxation.", "Its electrons could fill whole bands, but these overlap the next by at least 1.08 eV."]}, "run_times": {"relaxation_and_ground_state": ["The learned potential PET-MAD, first guess at the structure, which DFT may not use (15 atoms): 9 s on 4 vCPUs (AMD EPYC).", "r²SCAN single point, 8 runs (15 atoms): from 7 s (5×5×5 k-mesh, light settings) to 18 s (5×5×5 k-mesh, spin-polarised, light settings) on 4 vCPUs (AMD EPYC), summing to 95 s.", "r²SCAN single point, 2 runs (30 atoms, spin-polarised, light settings): 23 s (4×4×4 k-mesh) and 25 s (64 k-points) on 16 vCPUs (AMD EPYC).", "r²SCAN relaxation, 2 runs (15 atoms, 128 k-points, spin-polarised, 4 steps): 11 to 13 s each on 16 vCPUs (AMD EPYC).", "r²SCAN single point with band energies (15 atoms, 128 k-points, bands at 48 k-points): 9 s on 16 vCPUs (AMD EPYC).", "Together these used 29 vCPU-minutes."]}}